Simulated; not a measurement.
{"material": "Rh(001) on LaPO₄(010) (monazite structure)", "family": "metal films on oxides and halides", "design": {"metal": "Rh(001)", "substrate": "LaPO4(010)"}, "interface": "Rh(001) on LaPO₄(010) (monazite structure)", "metal_structure": "fcc", "model": "A clean film on a clean face, at 0 K. It is strained to a common cell with at least six of its atoms to a layer, and never to a smaller one or a multiple of that, even where the two lattices match, so it usually meets the face at many different sites. The work of adhesion is the work to part them, or twice the metal's surface energy if that is less. The contact angle follows from it by the Young–Dupré equation.", "method": "r²SCAN+rVV10 with PAW at 450 eV, in the DFT code. The learned potential PET-MAD searched for the face's reconstruction and the film's placing, and DFT relaxed the lowest that it found, with the ceramic's lower half held and the film's outer layers rigid. There is no dipole correction. Each material's crystal and surface energy, and an insulator's band edges, were calculated once beforehand, and aren't among this design's timed runs.", "check_against_measurements": {"summary": "The work of adhesion was compared with published wetting, mostly read at second hand (Harding 1970, Ogino 1973, Li 1992, Gladkikh 2015, and others). Nearly all is of liquid drops, whose works were divided by 0.78, the median ratio of the liquids' measured tensions to the calculated surface energies. On 46 pairs, changes were 0.73 J/m² off, against 0.84 for predicting none, but changes of substrate alone were no better than predicting none, and Fe, Co and Ni on silica came out about 1 J/m² too low. So the least change is supported only for a change of metal. A single contact angle, fitted to all pairs, does better, at 0.60. Pairs that reacted in the laboratory were left out, though some are allowed here, such as Ti on MgO. The angle was not scored, and the height and the barrier are unchecked. Three pairs that were found later, on Y₂O₃ and BaTiO₃, were missed by 0.4 to 0.6 J/m², and leave those figures nearly as they are. Only 16 of the listed crystals were compared, so the rest are unchecked, as are films of Sb, Bi and compounds.", "properties": {"work of adhesion": {"bar": "missed, with an error in a change of 0.73 J/m² where at most 0.45 was allowed, and 73% of signs right where 80% were needed", "least_change_taken_as_resolved": "0.8 J/m²"}}, "failed": {"a work of adhesion's change between two substrates": "an error in a change of 0.68 J/m², against a bar of 0.45 and 0.60 for predicting no change"}}, "work_of_adhesion_J_per_m2": 0.86, "work_to_part_J_per_m2": 0.86, "work_to_part_before_sides_relax_J_per_m2": 1.0, "work_to_part_by_PET_MAD_J_per_m2": 0.42, "contact_angle_degrees": 136, "metal_surface_energy_J_per_m2": 3.08, "ceramic_surface_energy_mean_of_both_faces_J_per_m2": 0.8, "first_layer_above_highest_ceramic_atom_angstrom": 1.96, "first_layer_to_nearest_ceramic_atom": {"Rh–O": {"least_angstrom": 2.1, "mean_angstrom": 2.99}, "Rh–La": {"least_angstrom": 3.04, "mean_angstrom": 3.83}, "Rh–P": {"least_angstrom": 3.08, "mean_angstrom": 3.92}}, "in_the_top_angstrom_of_a_cell_of_the_bare_face": "2 O and 1 P", "area_angstrom2": 86.2, "film_principal_strains": [0.0394, -0.0364], "angle_as_laid_between_film_shortest_in_plane_bond_and_face_shortest_repeat_degrees": 39.5, "k_mesh": [3, 3, 1], "electron_barrier_with_HSE06_edges_eV": 4.06, "ceramic_HSE06_gap_on_its_mesh_eV": 7.56, "barrier_range_over_the_middle_atoms_eV": 0.31, "barrier_definition": "The bulk's HSE06 conduction edge, lined up on the electrostatic potential at the slab's middle atoms, less the slab's r²SCAN+rVV10 Fermi level. The range is the span of those atoms' line-ups. That span is between single sites of a thin, relaxed slab, and isn't the mean's error. In 173 test designs the innermost atoms alone moved the mean by at most about 0.25 eV.", "bulk_HSE06_and_r2SCAN_edges_seconds_on_16_CPUs": 391, "crystals": ["LaPO₄ is indexed in P21/c, with a = 6.492 Å, b = 7.067 Å, c = 8.277 Å, β = 126.6°, as DFT relaxed it. It started from the Crystallography Open Database's entry 9001647, which PET-MAD relaxed first."], "structure_relaxed_by_PET_MAD": {"cell_angstrom": [[-8.277, 0.0, 0.0], [-0.528, -10.419, 0.0], [0.0, 0.0, 32.469]], "elements": ["O", "O", "O", "O", "La", "La", "P", "P", "O", "O", "O", "O", "O", "O", "O", "O", "P", "P", "La", "La", "O", "O", "O", "O", "O", "O", "O", "O", "La", "La", "P", "P", "O", "O", "O", "O", "O", "O", "O", "O", "P", "P", "La", "La", "O", "O", "O", "O", "O", "O", "O", "O", "La", "La", "P", "P", "O", "O", "O", "O", "O", "O", "O", "O", "P", "P", "La", "La", "O", "O", "O", "O", "O", "O", "O", "O", "La", "La", "P", "P", "O", "O", "O", "O", "O", "O", "O", "O", "P", "P", "La", "La", "O", "O", "O", "O", "Rh", "Rh", "Rh", "Rh", "Rh", "Rh", "Rh", "Rh", "Rh", "Rh", "Rh", "Rh", "Rh", "Rh", "Rh", "Rh", "Rh", "Rh", "Rh", "Rh", "Rh", "Rh", "Rh", "Rh", "Rh", "Rh", "Rh", "Rh", "Rh", "Rh", "Rh", "Rh", "Rh", "Rh", "Rh", "Rh", "Rh", "Rh", "Rh", "Rh", "Rh", "Rh", "Rh", "Rh", "Rh", "Rh", "Rh", "Rh"], "positions_angstrom": [[-5.61, -0.474, 5.5], [-1.736, -5.684, 5.5], [-3.218, -1.29, 6.146], [-7.62, -6.499, 6.146], [-7.26, -9.073, 6.584], [-2.857, -3.864, 6.584], [-4.724, -1.242, 6.48], [-0.849, -6.452, 6.48], [-0.38, -0.24, 6.805], [-4.782, -5.45, 6.805], [-5.141, -2.728, 6.654], [-1.267, -7.938, 6.654], [-5.122, -8.014, 6.962], [-0.72, -2.805, 6.962], [-4.801, -0.417, 7.815], [-0.926, -5.627, 7.815], [-4.79, -6.699, 7.71], [-0.388, -1.489, 7.71], [-3.034, -9.479, 7.718], [-6.908, -4.27, 7.718], [-3.403, -6.979, 8.296], [-7.277, -1.769, 8.296], [-1.446, -1.162, 8.793], [-5.848, -6.371, 8.793], [-7.438, -9.247, 8.957], [-3.036, -4.038, 8.957], [-5.453, -3.491, 9.569], [-1.579, -8.7, 9.569], [-5.795, -0.864, 10.035], [-1.92, -6.073, 10.035], [-4.0, -3.548, 10.058], [-8.402, -8.757, 10.058], [-4.081, -9.74, 10.044], [-7.956, -4.531, 10.044], [-3.657, -2.124, 10.494], [-8.059, -7.334, 10.494], [-3.864, -7.331, 10.982], [-7.739, -2.122, 10.982], [-8.297, -9.798, 11.201], [-3.894, -4.588, 11.201], [-4.237, -8.786, 11.26], [-8.111, -3.577, 11.26], [-1.649, -0.934, 11.27], [-6.051, -6.144, 11.27], [-5.743, -8.741, 11.612], [-1.34, -3.531, 11.612], [-3.351, -9.386, 12.364], [-7.226, -4.177, 12.364], [-5.454, -1.033, 12.478], [-1.58, -6.242, 12.478], [-3.068, -1.676, 13.239], [-7.467, -6.892, 13.229], [-7.161, -9.488, 13.569], [-2.758, -4.281, 13.583], [-4.571, -1.622, 13.587], [-0.691, -6.833, 13.582], [-0.529, -0.613, 13.662], [-4.946, -5.813, 13.656], [-4.945, -3.074, 13.882], [-1.071, -8.283, 13.872], [-5.158, -8.272, 14.396], [-0.761, -3.07, 14.388], [-4.724, -0.661, 14.798], [-0.832, -5.874, 14.8], [-4.821, -6.84, 14.814], [-0.413, -1.643, 14.82], [-2.999, -9.559, 14.794], [-6.882, -4.334, 14.817], [-3.342, -6.883, 15.236], [-7.211, -1.715, 15.241], [-1.335, -1.136, 15.938], [-5.753, -6.337, 15.929], [-7.43, -9.289, 16.034], [-2.966, -4.047, 16.077], [-5.409, -3.43, 16.598], [-1.57, -8.611, 16.563], [-5.82, -0.929, 17.108], [-1.928, -6.165, 17.109], [-4.006, -3.694, 17.173], [-8.445, -8.885, 17.133], [-4.0, -10.026, 17.026], [-7.966, -4.742, 17.104], [-3.658, -2.37, 17.887], [-8.086, -7.538, 17.8], [-3.791, -7.642, 18.029], [-7.68, -2.358, 18.025], [-8.469, -10.086, 18.09], [-3.989, -4.927, 18.099], [-4.212, -9.103, 18.243], [-7.941, -3.833, 18.351], [-1.569, -1.24, 18.462], [-5.95, -6.505, 18.429], [-5.716, -9.114, 18.54], [-1.073, -3.92, 18.986], [-3.357, -9.75, 19.358], [-6.811, -4.381, 19.245], [-9.857, -14.521, 21.24], [-9.626, -11.912, 21.384], [-9.457, -9.324, 21.352], [-9.876, -17.148, 21.327], [-6.987, -14.524, 21.299], [-6.869, -11.903, 21.329], [-6.744, -9.312, 21.317], [-7.116, -17.155, 21.387], [-12.536, -14.538, 21.325], [-12.36, -11.956, 21.372], [-12.249, -9.319, 21.339], [-12.669, -17.125, 21.344], [-11.197, -15.831, 23.164], [-11.069, -13.239, 23.193], [-10.946, -10.628, 23.201], [-10.795, -8.017, 23.18], [-8.484, -15.82, 23.165], [-8.303, -13.237, 23.184], [-8.162, -10.621, 23.189], [-8.046, -8.019, 23.188], [-5.701, -15.837, 23.185], [-5.589, -13.242, 23.16], [-5.424, -10.629, 23.175], [-5.246, -8.035, 23.17], [-9.761, -14.531, 25.075], [-9.629, -11.927, 25.075], [-9.497, -9.322, 25.075], [-9.893, -17.136, 25.075], [-7.002, -14.531, 25.075], [-6.87, -11.927, 25.075], [-6.738, -9.322, 25.075], [-7.134, -17.136, 25.075], [-12.52, -14.531, 25.075], [-12.388, -11.927, 25.075], [-12.256, -9.322, 25.075], [-12.652, -17.136, 25.075], [-11.206, -15.834, 26.969], [-11.074, -13.229, 26.969], [-10.942, -10.624, 26.969], [-10.81, -8.02, 26.969], [-8.447, -15.834, 26.969], [-8.315, -13.229, 26.969], [-8.183, -10.624, 26.969], [-8.051, -8.02, 26.969], [-5.688, -15.834, 26.969], [-5.556, -13.229, 26.969], [-5.424, -10.624, 26.969], [-5.292, -8.02, 26.969]]}, "structure_relaxed_by_DFT": {"cell_angstrom": [[-8.277, 0.0, 0.0], [-0.528, -10.419, 0.0], [0.0, 0.0, 32.469]], "elements": ["O", "O", "O", "O", "La", "La", "P", "P", "O", "O", "O", "O", "O", "O", "O", "O", "P", "P", "La", "La", "O", "O", "O", "O", "O", "O", "O", "O", "La", "La", "P", "P", "O", "O", "O", "O", "O", "O", "O", "O", "P", "P", "La", "La", "O", "O", "O", "O", "O", "O", "O", "O", "La", "La", "P", "P", "O", "O", "O", "O", "O", "O", "O", "O", "P", "P", "La", "La", "O", "O", "O", "O", "O", "O", "O", "O", "La", "La", "P", "P", "O", "O", "O", "O", "O", "O", "O", "O", "P", "P", "La", "La", "O", "O", "O", "O", "Rh", "Rh", "Rh", "Rh", "Rh", "Rh", "Rh", "Rh", "Rh", "Rh", "Rh", "Rh", "Rh", "Rh", "Rh", "Rh", "Rh", "Rh", "Rh", "Rh", "Rh", "Rh", "Rh", "Rh", "Rh", "Rh", "Rh", "Rh", "Rh", "Rh", "Rh", "Rh", "Rh", "Rh", "Rh", "Rh", "Rh", "Rh", "Rh", "Rh", "Rh", "Rh", "Rh", "Rh", "Rh", "Rh", "Rh", "Rh"], "positions_angstrom": [[-5.61, -0.474, 5.5], [-1.736, -5.684, 5.5], [-3.218, -1.29, 6.146], [-7.62, -6.499, 6.146], [-7.26, -9.073, 6.584], [-2.857, -3.864, 6.584], [-4.724, -1.242, 6.48], [-0.849, -6.452, 6.48], [-0.38, -0.24, 6.805], [-4.782, -5.45, 6.805], [-5.141, -2.728, 6.654], [-1.267, -7.938, 6.654], [-5.122, -8.014, 6.962], [-0.72, -2.805, 6.962], [-4.801, -0.417, 7.815], [-0.926, -5.627, 7.815], [-4.79, -6.699, 7.71], [-0.388, -1.489, 7.71], [-3.034, -9.479, 7.718], [-6.908, -4.27, 7.718], [-3.403, -6.979, 8.296], [-7.277, -1.769, 8.296], [-1.446, -1.162, 8.793], [-5.848, -6.371, 8.793], [-7.438, -9.247, 8.957], [-3.036, -4.038, 8.957], [-5.453, -3.491, 9.569], [-1.579, -8.7, 9.569], [-5.795, -0.864, 10.035], [-1.92, -6.073, 10.035], [-4.0, -3.548, 10.058], [-8.402, -8.757, 10.058], [-4.081, -9.74, 10.044], [-7.956, -4.531, 10.044], [-3.657, -2.124, 10.494], [-8.059, -7.334, 10.494], [-3.864, -7.331, 10.982], [-7.739, -2.122, 10.982], [-8.297, -9.798, 11.201], [-3.894, -4.588, 11.201], [-4.237, -8.786, 11.26], [-8.111, -3.577, 11.26], [-1.649, -0.934, 11.27], [-6.051, -6.144, 11.27], [-5.743, -8.741, 11.612], [-1.34, -3.531, 11.612], [-3.351, -9.386, 12.364], [-7.226, -4.177, 12.364], [-5.454, -1.033, 12.478], [-1.58, -6.242, 12.478], [-3.065, -1.677, 13.231], [-7.466, -6.891, 13.224], [-7.16, -9.483, 13.569], [-2.756, -4.276, 13.582], [-4.568, -1.623, 13.586], [-0.691, -6.832, 13.584], [-0.53, -0.611, 13.629], [-4.943, -5.816, 13.625], [-4.94, -3.076, 13.883], [-1.067, -8.284, 13.876], [-5.158, -8.274, 14.385], [-0.76, -3.067, 14.377], [-4.72, -0.658, 14.794], [-0.835, -5.869, 14.795], [-4.82, -6.837, 14.788], [-0.412, -1.635, 14.791], [-2.999, -9.543, 14.781], [-6.882, -4.322, 14.798], [-3.345, -6.87, 15.222], [-7.212, -1.692, 15.219], [-1.341, -1.119, 15.902], [-5.761, -6.324, 15.894], [-7.429, -9.262, 16.025], [-2.97, -4.026, 16.069], [-5.423, -3.429, 16.593], [-1.583, -8.615, 16.573], [-5.816, -0.917, 17.106], [-1.938, -6.147, 17.116], [-4.016, -3.68, 17.161], [-8.448, -8.877, 17.124], [-4.01, -10.019, 17.009], [-7.971, -4.739, 17.054], [-3.677, -2.346, 17.866], [-8.097, -7.527, 17.793], [-3.819, -7.617, 17.97], [-7.691, -2.35, 17.967], [-8.449, -10.076, 18.086], [-3.986, -4.904, 18.097], [-4.199, -9.081, 18.216], [-7.941, -3.823, 18.292], [-1.582, -1.226, 18.38], [-5.979, -6.494, 18.355], [-5.692, -9.126, 18.572], [-1.073, -3.922, 18.929], [-3.281, -9.687, 19.306], [-6.816, -4.373, 19.184], [-9.908, -14.563, 21.14], [-9.633, -11.944, 21.31], [-9.452, -9.345, 21.282], [-9.884, -17.174, 21.266], [-6.951, -14.533, 21.226], [-6.864, -11.931, 21.273], [-6.732, -9.34, 21.236], [-7.108, -17.17, 21.322], [-12.542, -14.566, 21.274], [-12.375, -11.975, 21.295], [-12.26, -9.352, 21.274], [-12.661, -17.157, 21.278], [-11.182, -15.853, 23.1], [-11.063, -13.262, 23.116], [-10.934, -10.654, 23.121], [-10.793, -8.042, 23.11], [-8.481, -15.838, 23.074], [-8.302, -13.264, 23.102], [-8.158, -10.643, 23.114], [-8.045, -8.042, 23.112], [-5.696, -15.862, 23.117], [-5.587, -13.264, 23.104], [-5.422, -10.649, 23.105], [-5.253, -8.055, 23.11], [-9.756, -14.556, 25.005], [-9.624, -11.951, 25.005], [-9.492, -9.346, 25.005], [-9.888, -17.161, 25.005], [-6.997, -14.556, 25.005], [-6.865, -11.951, 25.005], [-6.733, -9.346, 25.005], [-7.129, -17.161, 25.005], [-12.515, -14.556, 25.005], [-12.383, -11.951, 25.005], [-12.251, -9.346, 25.005], [-12.647, -17.161, 25.005], [-11.202, -15.858, 26.899], [-11.07, -13.254, 26.899], [-10.938, -10.649, 26.899], [-10.806, -8.044, 26.899], [-8.443, -15.858, 26.899], [-8.31, -13.254, 26.899], [-8.178, -10.649, 26.899], [-8.046, -8.044, 26.899], [-5.684, -15.858, 26.899], [-5.552, -13.254, 26.899], [-5.42, -10.649, 26.899], [-5.288, -8.044, 26.899]]}, "run_times": ["search of a film's placings with PET-MAD (144 atoms): 409 s on 16 vCPUs (AMD EPYC).", "r²SCAN+rVV10 relaxation of a slab, 5 runs (48 to 144 atoms): 24 to 908 s each on 16 vCPUs (AMD EPYC, Intel Xeon).", "r²SCAN+rVV10 levels of a slab (144 atoms): 103 s on 16 vCPUs (AMD EPYC)."]}